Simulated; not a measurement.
{"formula": "CaLa4Zn5", "space_group": "P4/mmm", "property": "magnetic moments under pressure", "method": {"name": "r²SCAN, from cells of slightly less and more volume with the shape and atoms relaxed, at 0 K", "program": "dft", "known_error": "In our tests of r²SCAN on three strongly magnetic metals, the net moment's fall with pressure was within 12% of the measured one in two of them, but three times too small in YFe₂, and in 29 crystals whose d ln m/d ln V was 1 or more, another meta-GGA found no magnetic order in half, and typically differed by a factor of two in the rest."}, "caution": "The crystal's structure or ground state is in some doubt; see the notes after the results.", "structure": {"cell": {"a": 3.737, "c": 18.68}, "sites": [["Ca", "1a", 0, 0, 0], ["La", "2g", 0, 0, 0.1981], ["La", "2g", 0, 0, 0.3983], ["Zn", "1d", 0.5, 0.5, 0.5], ["Zn", "2h", 0.5, 0.5, 0.0981], ["Zn", "2h", 0.5, 0.5, 0.299]], "relaxed_in": "r²SCAN", "starting_structure": "a calculated one from the Alexandria database"}, "values": {"log_moment_slope_with_log_volume": 2.82, "hydrostatic_bulk_modulus_GPa": 45.2}, "ground_state": {"method": "r²SCAN", "program": "dft", "energy_above_hull_meV_per_atom": 13, "magnetic_order": "ferrimagnetic", "kind_of_order_is_decided_in_this_method": false}, "notes_on_the_results": {"notes": ["With 2% less and more volume (steps of 0.02 in ln V), and the shape and atoms relaxed, in the same magnetic order, the pressure changes by +0.94 and −0.87 GPa, which is a bulk modulus of 45.2 GPa. Each 1% of volume changes a by 0.33% and c by 0.35%.", "The integral of the spin density's size, which is 0.07 μB per atom, changes by −6.16% when squeezed and by +5.12% when stretched, so d ln m/d ln V is 2.82. The net moment changes by +0.017 and −0.013 μB per formula unit.", "The remaining notes are on the crystal's structure and ground state.", "The magnetic order is undecided, since the lowest states are too close to rank with confidence. DFT often gives a metal weak moments that the real one lacks, so this one's may not be real."]}, "run_times": {"this_property": ["r²SCAN relaxation in a fixed cell, 5 runs (10 atoms, 507 k-points, spin-polarised): from 26 s (1 step) to 63 s (4 steps) on 16 vCPUs (AMD EPYC), summing to 4.1 min."]}}